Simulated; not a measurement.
{"formula": "C4H14MnN8O6", "space_group": "P-1", "property": "lattice thermal conductivity", "of": {"temperature_K": 600}, "method": {"name": "the phonons' Boltzmann equation with three-phonon, four-phonon and isotope scattering but none by spins, and wave-like tunnelling between branches, on forces from r²SCAN+rVV10", "program": "The DFT code, phono3py 4.13 and FourPhonon 1.3, with our own scripts for the force constants", "known_error": "In our tests near 300 K, some in PBEsol, crystals that were too anharmonic for this method or had imaginary modes came out at 0.3 to 4 times the measured value."}, "notes": ["The forces are those of the ferromagnetic state that was calculated, at 0 K. Heat that the spins carry is left out, and so is their scattering of phonons. That scattering would lower the lattice's part, above all where the spins are disordered. In our test at 300 K, MnF₂, MnO and MnTe, and NiO and Fe₂O₃ with a U, came out at 0.7 to 1.4 times their measured conductivities, but Cr₂O₃ at 3.4 times.", "An element's sites are numbered in the order in which the structure lists them.", "Wavevectors q are in the reciprocal axes of the conventional cell.", "The remaining notes are on the crystal's structure and ground state.", "Without a U, the gap in r²SCAN+rVV10 of a compound with moments on an open d shell can be several times too narrow.", "r²SCAN+rVV10 can choose the wrong magnetic order, or give one to a crystal that really has none."], "caution": "Some of these results are doubtful; see the notes after them.", "structure": {"cell": {"a": 6.214, "b": 7.186, "c": 7.881, "alpha": 71.02, "beta": 74.94, "gamma": 69.89}, "sites": [["Mn", "1a", 0, 0, 0], ["C", "2i", 0.1387, 0.7059, 0.3706], ["C", "2i", 0.208, 0.1317, 0.555], ["O", "2i", 0.1432, 0.1863, 0.069], ["O", "2i", 0.3572, 0.7915, 0.9362], ["O", "2i", 0.3315, 0.4672, 0.8327], ["N", "2i", 0.0473, 0.1672, 0.7042], ["N", "2i", 0.0989, 0.6667, 0.5517], ["N", "2i", 0.1232, 0.2295, 0.3997], ["N", "2i", 0.4294, 0.0067, 0.5737], ["H", "2i", 0.1466, 0.1966, 0.1912], ["H", "2i", 0.1893, 0.304, 0.9783], ["H", "2i", 0.3049, 0.6398, 0.2959], ["H", "2i", 0.2541, 0.5312, 0.7219], ["H", "2i", 0.3211, 0.5833, 0.8764], ["H", "2i", 0.4703, 0.7364, 0.0187], ["H", "2i", 0.4307, 0.8609, 0.8162]], "relaxed_in": "r²SCAN+rVV10", "starting_structure": "a measured one from the Crystallography Open Database"}, "values": {"conductivity_W_per_m_K": null}, "ground_state": {"method": "r²SCAN+rVV10", "program": "dft", "energy_above_hull_meV_per_atom": 185, "magnetic_order": "ferromagnetic", "kind_of_order_is_decided_in_this_method": false}, "notes_on_the_results": {"notes": ["The conductivity isn't settled, since at 600 K the calculated widths of its phonons are on average 49.3% of their frequencies, counting none as over 100%, and we trust this perturbation theory only up to 8%. Without four-phonon scattering, whose calculated rates are unsure once they are so high, the mean width would be 9.4%. The fitted force constants give no imaginary phonon.", "Much of the heat would pass by tunnelling between modes, which this method overestimates in a crystal of weakly bound layers, chains or molecules. The solution itself came to 2.25 W/(m K), as a mean over directions. That and the figures below may be far off, and count as no values. In our tests, crystals that were too anharmonic mostly came out at 0.4 to 0.9 times their measured conductivities, but CuI at 4 times. The force constants were fitted to the forces in 142 randomly displaced supercells, with Born charges found by perturbation theory with PBEsol+U, on the crystal as relaxed in that, with a U of 3.9 eV on Mn.", "By direction, the solution came to 1.89 W/(m K) along a, 1.72 along b and 2.89 along c, and its principal values are 1.66, 2.05 and 3.05. The lowest lies 24° from b. The lowest isn't settled, since much of it is tunnelling between modes, which this method overestimates across weakly bound layers or chains. The middle principal value, 2.05, may be too high, since 96% of it is tunnelling between modes, which this method overestimates across weakly bound chains or molecules.", "The heat capacity is 2.91 MJ/(m³ K). In displacements as large as classical thermal motion's, the cubic forces are 20% of the harmonic ones. The strongest bonds set that figure, which says little of a loosely held atom. Over all the modes, most of which carry little heat, the phonons' widths are on average 49.3% of their frequencies, and would be 9.4% without four-phonon scattering. Four-phonon collisions make 60% of the scattering of those that carry the heat.", "Half of the heat is carried by phonons below 51 cm⁻¹, and nine tenths below 201, in a spectrum that reaches 3582 and whose widest gap runs from 1690 to 2911. Half is carried by free paths of over 1.1 nm, in modes that hold 0.42% of the heat capacity. Half is carried by phonons that are faster than 2.2 km/s, and half by those that live longer than 0.42 ps. These medians follow whichever modes still carry the heat, so more scattering can raise them.", "By frequency, in steps of 50 cm⁻¹ from zero, the shares of the heat are 50, 30, 5, 5, 3 and 3%, with 4% above 300. By branch, counted from the lowest at each wavevector, the first 6 carry 18, 29, 25, 2, 2 and 1%, and the other 93 together 22%.", "These are the 8 modes with the largest shares of the heat on this mesh of 175 wavevectors, each with its number of equivalent wavevectors, its frequency, speed and lifetime, and their joint share: branch 3 at q = (1/7, 1/5, 1/5), ×2, 51 cm⁻¹, 5.6 km/s, 0.73 ps, 6.1%; branch 3 at q = (0, 1/5, 1/5), ×2, 53 cm⁻¹, 5.3 km/s, 0.66 ps, 4.7%; branch 1 at q = (0, 0, 1/5), ×2, 13 cm⁻¹, 1.7 km/s, 4.6 ps, 3.5%; branch 2 at q = (0, 1/5, 0), ×2, 23 cm⁻¹, 2.6 km/s, 1.8 ps, 3.4%; branch 2 at q = (0, 0, 1/5), ×2, 27 cm⁻¹, 2.8 km/s, 1.6 ps, 3.4%; branch 2 at q = (1/7, 1/5, 0), ×2, 25 cm⁻¹, 2.5 km/s, 2.0 ps, 3.3%; branch 2 at q = (1/7, 0, 0), ×2, 21 cm⁻¹, 2.6 km/s, 2.1 ps, 3.3%; branch 3 at q = (1/7, 1/5, 0), ×2, 40 cm⁻¹, 4.2 km/s, 0.63 ps, 2.9%. The modes nearest Γ also stand for the longer waves that the mesh misses, so their shares, and those of the lowest frequencies, depend on the mesh. The four-phonon rates are sampled at random, so the lifetime and share of a mode that is scattered mostly that way can be far off.", "It would be 12% higher without four-phonon scattering, the same with one isotope of each element, and the same by relaxation times. Tunnelling between modes gives 95% of it, or 2.1 W/(m K), which is left out of the shares of the heat above. In grains of 100 nm, whose walls scatter every phonon, it is 2.25 W/(m K), or 100% as much. That includes 2.1 W/(m K) of tunnelling, which was calculated again with the walls' scattering added to the modes' widths. Of the heat in those grains, tunnelling aside, half is carried below 51 cm⁻¹ and nine tenths below 204, and the lowest three branches carry 71%. Tunnelling isn't calculated again for the mean values without four-phonon scattering and with one isotope of each element, but is held at 2.1 W/(m K).", "By the fitted force constants, the lowest optical mode at Γ is 66 cm⁻¹, with 88% of its kinetic energy on O (65% on O1 and 14% on O2); and the lowest mode of the waves that double the cell, at q = (1/2, 0, 0), is 29 cm⁻¹, moving the atoms mostly along b, with 33% of its kinetic energy on N (15% on N2 and 10% on N1), 28% on O (15% on O1), 19% on C (15% on C1) and 15% on Mn. Under 40 cm⁻¹ the fit can be off by tens of cm⁻¹, and can hide a weak instability. A mode can be low because its atoms are heavy, so these shares needn't show which atom is held most loosely.", "At 600 K its phonons are strongly damped. Heat then also shifts their frequencies, which is left out, and can change the value by a third or more. The widths and the four-phonon share may be too high, and the conductivity too low, since the crystal has stiff bonds, with phonons up to 3582 cm⁻¹, and where such bonds swing, as in a molecular ion, this method can overstate four-phonon scattering. Hydrogen's zero-point motion is large, and its effect on the force constants is left out. In our test, r²SCAN gave LiH 1.5 times its measured conductivity, and NaH 3 times a pressed pellet's.", "In its harmonic spectrum, by frozen waves, a mode at Γ or on the zone's boundary is too soft, beside the calculation's noise, to be sure of its frequency or that it's real.", "The remaining notes are on the crystal's structure and ground state.", "The magnetic order is undecided, since the lowest states are too close to rank with confidence.", "The gap depends on the order: in r²SCAN+rVV10 and on the same k-points, another state, with opposed spins and no net moment, has a gap that is 0.08 eV wider.", "With one of its ions in another spin state, the crystal lies lower than in the state to which the values belong."]}, "run_times": {"this_property": ["Drawing of randomly displaced supercells: 7 s on 4 vCPUs (AMD EPYC).", "r²SCAN+rVV10 single point, 29 runs (spin-polarised): from 4 s (99 atoms, 24 k-points) to 8 s (165 atoms, 36 k-points) on one H100 GPU, summing to 2.4 min.", "r²SCAN+rVV10 single point, 117 runs (spin-polarised): from 18 s (99 atoms, 24 k-points) to 6.5 min (165 atoms, 36 k-points) on 16 vCPUs, summing to 2.1 h.", "PBEsol+U single point (33 atoms, 36 k-points, spin-polarised): 18 s on 4 vCPUs (Intel Xeon 6975P-C).", "PBEsol+U relaxation (33 atoms, 36 k-points, spin-polarised, 13 steps): 74 s on 16 vCPUs (AMD EPYC).", "PBEsol+U relaxation (33 atoms, 144 k-points, spin-polarised, 2 steps): 4 s on one H100 GPU.", "PBEsol+U single point with band energies, 2 runs (33 atoms, 144 k-points, spin-polarised): 27 s (bands at 75 k-points) and 45 s (bands at 128 k-points) on 16 vCPUs (AMD EPYC).", "PBEsol+U DFPT permittivity and Born charges with their ground state (33 atoms, 80 k-points, further k-points of its own for the field's response, spin-polarised): 46 s on 16 vCPUs (AMD EPYC).", "phono3py and FourPhonon, phonon Boltzmann transport with three-phonon scattering and randomly sampled four-phonon processes, after a fit of force constants to given forces (33 atoms, 175 three-phonon q-points): 27 min on 32 vCPUs (AMD EPYC).", "Together these used 50 vCPU-hours and 2.5 min of an H100."]}}